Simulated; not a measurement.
{"formula": "Pd7AgSe2", "space_group": "I4/mmm", "property": "Bader charges", "method": {"name": "r²SCAN, with Bader's analysis of the density", "program": "our DFT code", "known_error": "In our tests on over 100 crystals, our DFT code's and VASP's mean charges of an element differed by 0.01 e in the median, and by about 0.3 e at most, in perchlorates, where our DFT code's match a calculation with all the electrons."}, "notes": ["Sites are numbered by element in the order of the structure's list, and are given only where an element's atoms differ by 0.05 e or more.", "A Bader charge is not an oxidation state: in a salt it's usually smaller, and in an alloy it also counts how the atoms share the space.", "Our own script averages the atoms' charges, and gives any maximum of the density on a bond between two like atoms of a non-metal or metalloid to those atoms.", "Electrons between the atoms, as in an electride, count as an atom's unless the density has a maximum there."], "values": {"mean_charges_e": {"Pd": 0.01, "Ag": 0.15, "Se": -0.12}, "charges_of_unlike_sites_e": {"Pd1": -0.12, "Pd2": 0.09, "Pd3": 0.01}, "mean_basin_volumes_Å3": {"Pd": 16.9, "Ag": 15.4, "Se": 16.6}}, "structure": {"cell": {"a": 4.028, "c": 20.608}, "sites": [["Pd", "2a", 0, 0, 0], ["Pd", "4d", 0, 0.5, 0.25], ["Pd", "8g", 0, 0.5, 0.0963], ["Ag", "2b", 0, 0, 0.5], ["Se", "4e", 0, 0, 0.1691]], "relaxed_in": "r²SCAN", "starting_structure": "a calculated one from the Alexandria database"}, "ground_state": {"method": "r²SCAN", "program": "our DFT code", "energy_above_hull_meV_per_atom": 62, "magnetic_order": "none"}, "run_times": {"this_property": ["Our DFT code, r²SCAN single point with Bader charges (10 atoms, 576 k-points): 26 s on 4 vCPUs (AMD EPYC)."]}}